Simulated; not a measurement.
{"what": "One Xe atom of 6.8 eV hits bare Pt(111), at 30° from the normal, as an ion from a plasma would", "aimed_at": "point 2 of an evenly scattered sequence, travelling at 36° from the x axis", "series": "Other records change one of the energy, the projectile, the angle, the aim and the surface.", "method": "Born–Oppenheimer dynamics on r²SCAN forces from plane-wave PAW DFT in VASP, at a cutoff of 400 eV, with the PAW files Pt and Xe_GW, the Γ point, Gaussian smearing of 0.2 eV and no dipole correction. Our script moved the atoms by velocity Verlet, with a varying time step. The slab was relaxed in r²SCAN, to forces of 0.02 eV/Å, and starts at rest, with no thermal or zero-point motion. The Xe arrives as a neutral atom with 6.8 eV far from the surface, and stands for an ion that has been neutralised on its way in. The atoms at the slab's back are on weak springs, with friction and a mass of at least 16 daltons, so that they take up the shock as a deep solid would. Atoms over 5.5 Å to the side of the first contact have a weaker friction, which takes up what would have spread sideways, unless the projectile has touched them or they're off their sites. Spin-polarised states are tried as atoms come loose, but only for H and for those with two or more unpaired electrons when free, and not always for fast ones, which can be taken out from 1 Å beyond a bond's length. If a trial's state is lower, and the atom or group that gains the moment is loose, that gets the difference back as motion, having been pulled back by too high a state. Otherwise the difference is lost. Whatever comes clear of the slab is taken out of the cell, and its energy is corrected for the rest of its way by calculating it and the slab apart. The run ends 60 fs after the last atom had 1 eV or was on its way out, or at a limit of time or steps. It goes on for up to 510 fs after the hardest collision while a halogen, or a projectile heavier than He, is driven in and most of the energy is potential, since it may then rebound. If a bond has changed, an atom other than H is over 2 Å from its place, or the slab has gained or lost an atom, it's then relaxed with its back held, which is a sudden quench.", "surface": "The slab was cut from the bulk crystal, with 5 atomic layers. The lowest 2 are held at the bulk's places. For this impact it was repeated sideways, to 2.33 times the area. The cell is Pt₁₄₀, over 187 Å², and 9.0 Å thick. Here only 28 atoms count as its back, and the rest are free.", "known_errors": "This is one trajectory, and no yield or mean. The first collision changes smoothly with the aim and the energy, but what leaves and what damage stays can change wholly with a shift of a few tenths of an Å, as a real surface's vibrations would bring. The surface is undamaged, where one under a plasma is soon disordered. The electrons stay in their ground state, so an ion's neutralisation energy and any heating of the electrons are left out. The usual cells' sizes and frictions were tested with the learned potential NEP89 and a ZBL repulsion, on 780 impacts of Ar at 25 to 75 eV on 13 surfaces, against cells of about 800 to 1,500 atoms, which for the amorphous ones were wider but no deeper. The projectile's fate was the same in 97%, and the energy that it kept differed by a mean 0.4% of the impact's. Where either cell lost an atom off its top, both lost as many in about 70%. The counts of broken bonds differed by 28% of their mean. In r²SCAN this method passed our check against measured scattering and trapping of noble gases on Pt and W, which doesn't test damage or sputtering. For Xe of 4 to 14 eV on Pt(111), the 89 of 96 trajectories that left at the measured angles lost a mean 47% of their energy, against 53% measured at 800 K (Rettner, Barker and Bethune, Phys. Rev. Lett. 67, 2183 (1991), read off a later replot). Their mean error was 11% of the loss, and 34% of its larger changes, of which 94% had the right sign. That met the mark that we had set beforehand. Of He atoms of 8, 15 and 25 eV on W(100), in a narrower cell of 64 atoms with the c(2×2) reconstruction, 0 of 32, 4 of 32, 9 of 32 weren't reflected, which a thin slab and a short run overstate, against 1%, 6%, 20% measured (van Gorkum and Kornelsen, Radiat. Eff. 52, 25 (1980)). That met the mark that we had set beforehand.", "depths": "Depths count down from the host's top, which is the highest atom of its own elements in the slab at rest, outside any loose molecule, and are negative above that. Bonds are judged by distance.", "first_atoms_near_the_line_of_flight_in_r²SCAN": [{"atom": "Pt", "depth_Å": 0.0, "off_the_line_by_Å": 0.61, "bonded_to": "9 Pt", "its_shortest_bond_Å": 2.77, "Bader_charge_e": -0.05}, {"atom": "Pt", "depth_Å": 2.33, "off_the_line_by_Å": 0.42, "bonded_to": "12 Pt", "its_shortest_bond_Å": 2.77, "Bader_charge_e": 0.04}, {"atom": "Pt", "depth_Å": 4.62, "off_the_line_by_Å": 1.46, "bonded_to": "12 Pt", "its_shortest_bond_Å": 2.77, "Bader_charge_e": 0.02}, {"atom": "Pt", "depth_Å": 4.62, "off_the_line_by_Å": 1.33, "bonded_to": "12 Pt", "its_shortest_bond_Å": 2.77, "Bader_charge_e": 0.02}], "outcome_in_r²SCAN": "The Xe is reflected, and keeps 2.08 eV (30.6% of its energy). Nothing else leaves within 370 fs. No bond is left broken or new.", "the_trajectory_in_r²SCAN": {"fs": 370, "steps": 71, "the_projectile's_greatest_depth_Å": -1.6, "its_closest_approaches_Å": {"Pt": 2.14}, "what_came_clear": [{"what": "Xe", "through": "the top", "clear_after_fs": 310, "kinetic_energy_far_away_eV": 2.08, "degrees_from_the_normal": 28, "turned_by_degrees": 125, "cost_of_the_rest_of_its_way_when_taken_out_eV": 0.04}], "greatest_kinetic_energy_of_one_of_the_slab's_atoms_eV": {"Pt": {"in_the_trajectory": 2.31, "from_a_head-on_collision_of_two_free_atoms": 6.54}}, "where_the_energy_is_at_the_end_eV": {"the_motion_of_all_that_left": 2.08, "the_motion_of_all_that_stayed": 2.41, "potential_energy": 1.42, "taken_up_by_friction": 0.89, "lost_by_the_total's_error": 0.0}, "some_steps": {"columns": ["fs", "the projectile's depth, Å", "its kinetic energy, eV", "its nearest atom, Å", "the slab's kinetic energy, eV", "the potential energy, eV"], "rows": [[1.3, -4.36, 6.86, "Pt 4.45", 0.0, -0.06], [24.0, -3.74, 6.91, "Pt 3.85", 0.0, -0.11], [44.4, -3.17, 6.89, "Pt 3.35", 0.0, -0.09], [65.0, -2.61, 6.55, "Pt 2.91", 0.0, 0.24], [86.6, -2.06, 5.29, "Pt 2.60", 0.06, 1.45], [113.2, -1.62, 1.34, "Pt 2.14", 1.1, 4.39], [118.7, -1.6, 0.79, "Pt 2.14", 1.72, 4.31], [160.2, -1.98, 1.83, "Pt 2.94", 2.14, 2.83], [196.2, -2.53, 2.2, "Pt 3.48", 1.9, 2.66], [232.2, -3.11, 2.22, "Pt 3.86", 1.37, 3.09], [268.2, -3.69, 2.17, "Pt 4.26", 1.38, 2.98], [304.2, -4.25, 2.13, "Pt 4.71", 1.7, 2.5], [346.2, null, null, null, 2.2, 1.78]]}}, "the_hardest_collision": {"about": "The step with the greatest force on the projectile, before anything had left. Its potential energy counts from the slab at rest and the projectile far away, and is a single point in each method on r²SCAN's structures. ", "fs": 113.2, "depth_Å": -1.62, "nearest_atom": "Pt", "distance_Å": 2.14, "r²SCAN_force_eV_per_Å": 13.5, "the_projectile's_kinetic_energy_eV": 1.34, "potential_energy_eV": {"r²SCAN": 4.39, "r²SCAN+rVV10": 4.04, "PBEsol": 3.66, "RPBE": 5.34}, "the_methods'_spread": "1.68 eV, which is 25% of the impact's energy"}, "starting_structure": {"about": "36 atoms at and beneath the first contact, relaxed in r²SCAN. All places are in Cartesian Å, with x and y from the aim, and z from the host's top. The line of flight crosses x = y = 0 at z = 2.00.", "cell": [[14.422, 2.776, 0.0], [-9.615, 11.102, 0.0], [0.0, 0.0, 23.0]], "atoms": ["Pt -1.58 -0.09 0.00", "Pt 0.82 -1.48 0.00", "Pt -1.58 2.68 0.00", "Pt -3.99 1.30 0.00", "Pt 0.82 -4.25 0.00", "Pt 3.23 -2.87 0.00", "Pt 3.22 2.68 0.00", "Pt -3.98 -4.26 0.00", "Pt -3.99 4.07 0.00", "Pt 0.82 1.30 0.00", "Pt -1.58 -2.87 0.00", "Pt -3.99 -1.48 0.00", "Pt 3.23 -0.09 0.00", "Pt 0.82 4.07 0.00", "Pt -1.58 -5.64 0.00", "Pt 0.02 -0.09 -2.33", "Pt -2.38 -1.48 -2.33", "Pt -2.38 1.30 -2.33", "Pt 0.02 -2.87 -2.33", "Pt 0.02 2.69 -2.33", "Pt 2.42 -1.48 -2.33", "Pt 2.43 1.30 -2.33", "Pt -4.78 -0.09 -2.33", "Pt -2.38 -4.25 -2.33", "Pt -2.38 4.07 -2.33", "Pt 2.43 -4.25 -2.33", "Pt -4.79 -2.87 -2.33", "Pt -4.79 2.69 -2.33", "Pt 2.43 4.07 -2.33", "Pt 4.83 -0.09 -2.33", "Pt 0.02 -5.64 -2.33", "Pt -0.78 -1.48 -4.62", "Pt -0.78 1.30 -4.62", "Pt 1.62 -0.09 -4.62", "Pt -3.18 -0.09 -4.62", "Pt 1.63 -2.86 -4.62"]}, "run_times": ["r²SCAN relaxation in VASP (140 atoms): 4,048 s on 32 vCPUs (AMD EPYC).", "single points of a free atom or molecule in VASP, in several spin states (r²SCAN) (1 atoms): 139 s on 16 vCPUs (AMD EPYC).", "a leg of a r²SCAN trajectory in VASP (141 atoms): 10,791 s on 32 vCPUs (Intel Xeon).", "single points in VASP (r²SCAN, r²SCAN+rVV10, PBEsol, RPBE), 2 runs (140 to 141 atoms): 921 to 1,139 s each on 32 vCPUs (Intel Xeon).", "single points of a free atom or molecule in VASP, in several spin states (r²SCAN, r²SCAN+rVV10, PBEsol, RPBE) (1 atoms): 111 s on 16 vCPUs (AMD EPYC).", "r²SCAN single point in VASP, with Bader's charges by critic2 (140 atoms): 1,088 s on 32 vCPUs (Intel Xeon)."]}